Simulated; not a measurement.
{"formula": "BaPdTeO6", "space_group": "P312", "property": "doping limits", "method": {"name": "r²SCAN supercells of the charged native defects, at one k-point, corrected for their size, and set against HSE06's band edges", "program": "VASP 6.6.1, with our DFT code for the band edges and the permittivity, and pydefect 0.10.1 for the correction", "known_error": "Where two crystals' limits differed by 0.75 eV or more, the one with the lower value had reached the higher measured carrier density in 26 of 26 p-type pairs, mostly against three oxides, and 36 of 47 n-type ones, and in wide gaps the limits can be too hopeful by 0.7 eV or more."}, "notes": ["The limits are from vacancies of Ba, Pd, Te and O; the vacancy of a whole TeO₆ ion; interstitial Ba, Pd, Te and O; the antisites O on Ba, O on Pd, O on Te, Ba on O, Pd on O, Pd on Ba, Te on O, Te on Ba, Te on Pd, Ba on Pd and Pd on Te. Net charges are in brackets, with any spin. With its electrons paired, each is taken at its usual charges, or, if it has none, at growing charges of both signs, up to one that is too great for it, and beyond 4 only as far as its ions' full charges lead. Unpaired electrons are tried where one of those states has a level for them. A listed state needn't be the defect's stable one anywhere in the gap, and at a high charge may include carriers that the host traps beside it. No molecular ion was calculated as an interstitial. The supercell has 72 atoms, and its images lie 10.4 Å apart. There, at one mean-value k-point, away from Γ, VASP relaxed 148 defect structures with PBEsol, and then, with r²SCAN, each defect's best at each charge that it held. A relaxation stops, often at its first step in the second functional, once it is predicted to gain under 4 meV more in the first or 8 meV in the second, and that gain is counted. One that runs out of steps may have up to 50 meV left. The size correction (after Kumagai and Oba) uses a static permittivity of 7.7 to 11.4 by axis.", "A limit is the Fermi level at which the first of these native defects costs nothing, and says nothing of whether a dopant dissolves or is shallow.", "The remaining notes are on the crystal's structure and ground state.", "In our tests on compounds of Rh, Ir, Pd, Pt or Au with oxygen or a halogen, the gap in r²SCAN was typically 30 to 50% narrower than HSE06's, which may itself be too wide."], "caution": "Some of these results are doubtful; see the notes after them.", "values": {"host_band_gap_eV": 3.32, "p_type_limit_above_valence_band_eV": 1.38, "n_type_limit_below_conduction_band_eV": -0.44, "growth_for_these_limits": "the one that needs the least gas", "are_only_lower_bounds": true}, "structure": {"cell": {"a": 5.22, "c": 5.841}, "sites": [["Ba", "1a", 0, 0, 0], ["Pd", "1d", "1/3", "2/3", 0.5], ["Te", "1f", "2/3", "1/3", 0.5], ["O", "6l", 0.3798, 0.0095, 0.6873]], "relaxed_in": "r²SCAN", "starting_structure": "a calculated one from the Alexandria database"}, "ground_state": {"method": "r²SCAN", "program": "our DFT code", "energy_above_hull_meV_per_atom": 0, "magnetic_order": "none"}, "notes_on_the_results": {"notes": ["Aligned by the mean electrostatic potential, HSE06's valence-band top lies 0.96 eV below r²SCAN's, and its conduction-band bottom 0.40 eV above r²SCAN's, whose gap is 1.97 eV with the supercell's settings. These values leave out spin–orbit coupling, which narrows the ground state's gap by 0.05 eV. In compounds of Pd, HSE06's gap may err either way, and the limits with it, which we haven't checked. The chemical potentials are bounded by the crystal's competing phases, calculated in our DFT code with r²SCAN at 0 K, and by O₂ at 1000 K and 1 bar, with free energies from CODATA and the NIST-JANAF tables. Any lower form of its own formula is ignored.", "p-type limit: 1.38 eV, counted from the valence-band top into the gap. With the Fermi level there, Te on Pd (2+) costs nothing. This is with chemical potentials, counted from the elements at 0 K, of −6.07 eV for Ba, −0.43 eV for Pd, −2.65 eV for Te and −0.74 eV for O, in equilibrium with solid BaTeO₄ from the Materials Project, solid PdO from the Materials Project and solid Ba₃Te₂O₉ from the Materials Project. By these energies the crystal can't form from O₂ at 1000 K and 1 bar (−1.10 eV for O), so the growth that needs the least of that gas is taken, whether or not it is the best. For p-type doping it is usually the worst.", "In that growth, with the Fermi level at the valence-band top, the formation energies, in the order in which the donors would pin it, are −2.76 eV for Te on Pd (2+), −1.03 eV for interstitial Ba (2+), −1.18 eV for interstitial Pd (3+, spin 1/2), −0.39 eV for Te on Pd (+, spin 1/2), −1.27 eV for interstitial Pd (4+), −0.90 eV for Pd on O (3+, spin 1/2), −0.46 eV for the O vacancy (2+), −0.86 eV for Pd on O (4+), −0.45 eV for Te on O (5+, spin 1/2), −0.41 eV for Te on O (6+), −0.16 eV for interstitial Te (4+), 0.19 eV for Te on O (4+), 0.33 eV for Pd on O (2+), 0.55 eV for the TeO₆ vacancy (3+, spin 3/2), 0.23 eV for the O vacancy (+, spin 1/2), 0.94 eV for the TeO₆ vacancy (4+), 0.84 eV for interstitial Te (3+, spin 1/2), 0.83 eV for Te on Ba (2+), 1.97 eV for Te on O (3+, spin 1/2), 1.34 eV for the TeO₆ vacancy (2+, spin 1), 2.17 eV for Ba on O (3+, spin 1/2), 2.18 eV for Pd on Ba (2+), 1.32 eV for interstitial Ba (+, spin 1/2), 2.97 eV for Ba on O (2+), 3.37 eV for Te on O (2+), 1.92 eV for Pd on O (+, spin 1/2), 2.48 eV for Te on Ba (+, spin 1/2), 2.96 eV for the TeO₆ vacancy (+, spin 1/2), 6.02 eV for O on Te (2+, spin 2), 3.31 eV for Pd on Ba (+, spin 1/2), 5.77 eV for Ba on O (+, spin 1/2) and 7.09 eV for O on Te (+, spin 1/2). Where a defect costs more at a greater charge, by these energies it never takes that charge with the Fermi level in the gap. Te on Pd (2+) has 6 O at 1.94 Å, where Pd had 6 O at 2.01 Å.", "n-type limit: −0.44 eV, counted from the conduction-band bottom into the gap, and so inside the band. Only with the Fermi level there would the Ba vacancy (2−) and Pd on Te (2−) cost nothing. In a gap this wide, the error in that edge leaves it open whether n-type doping is hindered. This is with chemical potentials, counted from the elements at 0 K, of −6.16 eV for Ba, −0.43 eV for Pd, −2.56 eV for Te and −0.74 eV for O, in equilibrium with solid BaTeO₄ from the Materials Project and solid PdO from the Materials Project. By these energies the crystal can't form from O₂ at 1000 K and 1 bar (−1.10 eV for O), so the growth that needs the least of that gas is taken, whether or not it is the best. For p-type doping it is usually the worst.", "In that growth, with the Fermi level at the conduction-band bottom, the formation energies, in the order in which the acceptors would pin it, are 0.88 eV for the Ba vacancy (2−), 0.88 eV for Pd on Te (2−), 2.21 eV for the Pd vacancy (4−), 2.67 eV for the Pd vacancy (3−, spin 1/2), 3.58 eV for O on Pd (4−), 3.26 eV for O on Ba (3−, spin 1/2), 3.41 eV for O on Pd (3−, spin 1/2), 6.83 eV for O on Te (5−, spin 1/2), 2.83 eV for interstitial O (2−), 3.38 eV for Ba on Pd (2−), 1.73 eV for Pd on Te (−, spin 1/2), 3.46 eV for Pd on O (2−), 3.66 eV for O on Ba (2−), 7.46 eV for O on Te (4−), 3.82 eV for O on Pd (2−), 7.83 eV for the Te vacancy (4−, spin 1), 7.15 eV for O on Te (3−, spin 1/2), 7.69 eV for the Te vacancy (3−, spin 1/2), 2.83 eV for Pd on O (−, spin 1/2), 2.90 eV for interstitial O (−, spin 1/2), 7.73 eV for the Te vacancy (2−, spin 2), 3.90 eV for the Ba vacancy (−, spin 1/2), 7.80 eV for O on Te (2−, spin 1), 4.23 eV for O on Ba (−, spin 1/2), 4.55 eV for Ba on Pd (−, spin 1/2), 6.08 eV for O on Pd (−, spin 1/2), 7.45 eV for the Te vacancy (−, spin 3/2) and 8.76 eV for O on Te (−, spin 3/2). Where a defect costs more at a greater charge, by these energies it never takes that charge with the Fermi level in the gap. For the Te vacancy (6−) there is only a rough estimate from PBEsol, by which it would pin the Fermi level later. Around the Ba vacancy (2−), its 6 nearest O (at first 2.68 Å away) move by under 0.05 Å on average.", "The TeO₆ vacancy (6+), the TeO₆ vacancy (5+), interstitial Te (6+), interstitial Te (5+), O on Ba (2+), O on Ba (4+), O on Ba (+), O on Ba (3+), O on Pd (2+), O on Pd (+), O on Te (4+), O on Te (3+), Pd on O (6+), Pd on O (5+), Pd on Ba (3+), Te on O (8+), Te on O (7+), Te on Ba (4+) and Te on Ba (3+) are left out, since each doesn't hold that charge here, and takes electrons from the valence band or from distant atoms. The Te vacancy (5−), O on Ba (4−), O on Pd (6−), O on Pd (5−), O on Te (6−), Ba on O (2−), Pd on O (4−), Pd on O (3−), Te on O (2−) and Te on O (−) are left out, since each doesn't hold that charge here, and gives electrons to the conduction band or to distant atoms. Ba on O (4+) is left out, since it gave no energy, so a limit may in truth lie deeper in the gap. Whether a defect holds a charge was tested only in PBEsol or r²SCAN, so a state that is left out might be held with the Fermi level between r²SCAN's band edge and HSE06's. The n-type limit lies beyond r²SCAN's own band edge, so such a state could pin the Fermi level sooner. A hole or an electron in a wide orbital that is made of a band's own states is taken to move with that band's edge from r²SCAN to HSE06. The formation energies above include that change, which is 0.96 eV for Pd on Ba (+, spin 1/2), 0.96 eV for the Ba vacancy (−, spin 1/2), 0.96 eV for O on Pd (−, spin 1/2) and 0.79 eV for Pd on O (2−).", "A self-trapped electron in the perfect crystal, which isn't counted here, costs nothing with the Fermi level 0.69 eV below the conduction-band bottom, so by this method it pins the Fermi level there first."]}, "run_times": {"this_property": ["Our DFT code, r²SCAN single point (9 atoms, 81 k-points): 12 s on 4 vCPUs (Intel Xeon).", "Our DFT code, HSE06 single point with band energies (9 atoms, 81 k-points, bands at 1 k-point): 19 s on 16 vCPUs (AMD EPYC).", "Our DFT code, r²SCAN single point with band energies (9 atoms, 180 k-points, bands at 4 k-points): 16 s on 4 vCPUs (Intel Xeon).", "Our DFT code, r²SCAN DFPT Γ-point phonons, permittivity and Born charges with their ground state (9 atoms, 5×5×5 k-mesh, further k-points of its own for the field's response): 25 s on 16 vCPUs (AMD EPYC).", "pydefect, finite-size charge corrections, 223 runs: 2 to 3 s each on 4 vCPUs, summing to 7.5 min.", "Its runs, timed or not, include those on the perfect crystal, and any on an element, but not those behind its hull of competing phases."]}}